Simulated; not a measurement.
{"series": "dissociative adsorption, as the crystal changes (reaction: In(CH₃)₃(g) → In(CH₃)₂* + CH₃*; face: (001)-2×4 with mixed dimers; cover of the other sites: none; site: the two atoms of one dimer)", "what_changes": "the crystal", "about": "These values are gathered from the members' own records, and the series may have further members that aren't given here. A pair of members is compared in the methods that have both. The methods disagree on it if two put it in opposite orders, each by more than any stated margin, and it's otherwise too close to tell if one is within that margin. Signs are counted likewise. A percentage is null where the mean size is within the margin. Agreement between methods doesn't show that they're right.", "quantities": [{"quantity": "the adsorption energy, in eV", "methods_and_checks": ["Plane-wave PAW DFT on slabs in the DFT code, with no zero-point terms. A learned potential proposed the structures, r²SCAN+rVV10 converged them, and any other method is a single point on those. This sort of step missed our check against measurements. Against 3 measured activation energies of hydrides' and HCl's sticking on Si(001) and Ge(001), with zero-point terms added and the lowest of our mechanisms for each, r²SCAN+rVV10 was off by 0.33 eV on average (98% of their mean size), and too low in each. On the same structures the error was 0.26 eV (77%) in HSE06-D3(BJ), 0.21 eV (62%) in rev-vdW-DF2, 0.19 eV (57%) in RPBE. An apparent activation energy of sticking is only a rough measure of the saddle's energy from the gas. RPBE has no dispersion term, so can put a state that dispersion binds, as it does a large adsorbed molecule, far too high. The methods' agreement is therefore also counted without it."], "members": [{"member": "GaP, at the two atoms of one dimer (bare Ga and bare P)", "note": "Its own record lists a doubt. A deeper minimum, in which a bond had already parted, isn't counted.", "r²SCAN+rVV10": -0.96, "HSE06-D3(BJ)": -1.08, "rev-vdW-DF2": -0.79, "RPBE": -0.12, "ωB97M-V": -0.91}, {"member": "InP, at the two atoms of one dimer (bare In and bare P)", "r²SCAN+rVV10": -0.95, "HSE06-D3(BJ)": -1.08, "rev-vdW-DF2": -0.77, "RPBE": -0.15, "ωB97M-V": -0.92}], "agreement": {"margin": 0.03, "all methods but RPBE": {"on_each_member's_sign": {"agree": 2, "disagree": 0}, "on_each_pair's_order": {"agree": 0, "disagree": 0, "too_close_to_tell": 1}}, "all methods": {"on_each_member's_sign": {"agree": 2, "disagree": 0}, "on_each_pair's_order": {"agree": 0, "disagree": 0, "too_close_to_tell": 1}}, "HSE06-D3(BJ) against r²SCAN+rVV10": {"on_each_member's_sign": {"agree": 2, "disagree": 0}, "on_each_pair's_order": {"agree": 0, "disagree": 0, "too_close_to_tell": 1}, "mean_difference": -0.125, "mean_absolute_difference_as_percent_of_the_mean_size": 13.1, "mean_absolute_difference_in_changes_between_members_as_percent_of_their_mean_size": null}, "rev-vdW-DF2 against r²SCAN+rVV10": {"on_each_member's_sign": {"agree": 2, "disagree": 0}, "on_each_pair's_order": {"agree": 0, "disagree": 0, "too_close_to_tell": 1}, "mean_difference": 0.175, "mean_absolute_difference_as_percent_of_the_mean_size": 18.3, "mean_absolute_difference_in_changes_between_members_as_percent_of_their_mean_size": null}, "ωB97M-V against r²SCAN+rVV10": {"on_each_member's_sign": {"agree": 2, "disagree": 0}, "on_each_pair's_order": {"agree": 0, "disagree": 0, "too_close_to_tell": 1}, "mean_difference": 0.04, "mean_absolute_difference_as_percent_of_the_mean_size": 4.2, "mean_absolute_difference_in_changes_between_members_as_percent_of_their_mean_size": null}, "RPBE against r²SCAN+rVV10": {"on_each_member's_sign": {"agree": 2, "disagree": 0}, "on_each_pair's_order": {"agree": 0, "disagree": 0, "too_close_to_tell": 1}, "mean_difference": 0.82, "mean_absolute_difference_as_percent_of_the_mean_size": 85.9, "mean_absolute_difference_in_changes_between_members_as_percent_of_their_mean_size": null}}}, {"quantity": "the reaction energy, in eV", "methods_and_checks": ["Plane-wave PAW DFT on slabs in the DFT code, with no zero-point terms. A learned potential proposed the structures, r²SCAN+rVV10 converged them, and any other method is a single point on those. This sort of step missed our check against measurements. Against 3 measured activation energies of hydrides' and HCl's sticking on Si(001) and Ge(001), with zero-point terms added and the lowest of our mechanisms for each, r²SCAN+rVV10 was off by 0.33 eV on average (98% of their mean size), and too low in each. On the same structures the error was 0.26 eV (77%) in HSE06-D3(BJ), 0.21 eV (62%) in rev-vdW-DF2, 0.19 eV (57%) in RPBE. An apparent activation energy of sticking is only a rough measure of the saddle's energy from the gas. RPBE has no dispersion term, so can put a state that dispersion binds, as it does a large adsorbed molecule, far too high. The methods' agreement is therefore also counted without it."], "members": [{"member": "GaP, at the two atoms of one dimer (bare Ga and bare P)", "note": "Its own record lists a doubt. In RPBE another of its products lies lower. A deeper minimum, in which a bond had already parted, isn't counted.", "r²SCAN+rVV10": -1.73, "HSE06-D3(BJ)": -1.88, "rev-vdW-DF2": -1.51, "RPBE": -0.82, "ωB97M-V": -1.7}, {"member": "InP, at the two atoms of one dimer (bare In and bare P)", "note": "In RPBE another of its products lies lower.", "r²SCAN+rVV10": -1.45, "HSE06-D3(BJ)": -1.62, "rev-vdW-DF2": -1.24, "RPBE": -0.62, "ωB97M-V": -1.47}], "agreement": {"margin": 0.03, "all methods but RPBE": {"on_each_member's_sign": {"agree": 2, "disagree": 0}, "on_each_pair's_order": {"agree": 1, "disagree": 0}}, "all methods": {"on_each_member's_sign": {"agree": 2, "disagree": 0}, "on_each_pair's_order": {"agree": 1, "disagree": 0}}, "HSE06-D3(BJ) against r²SCAN+rVV10": {"on_each_member's_sign": {"agree": 2, "disagree": 0}, "on_each_pair's_order": {"agree": 1, "disagree": 0}, "mean_difference": -0.16, "mean_absolute_difference_as_percent_of_the_mean_size": 10.1, "mean_absolute_difference_in_changes_between_members_as_percent_of_their_mean_size": 7.1}, "rev-vdW-DF2 against r²SCAN+rVV10": {"on_each_member's_sign": {"agree": 2, "disagree": 0}, "on_each_pair's_order": {"agree": 1, "disagree": 0}, "mean_difference": 0.215, "mean_absolute_difference_as_percent_of_the_mean_size": 13.5, "mean_absolute_difference_in_changes_between_members_as_percent_of_their_mean_size": 3.6}, "ωB97M-V against r²SCAN+rVV10": {"on_each_member's_sign": {"agree": 2, "disagree": 0}, "on_each_pair's_order": {"agree": 1, "disagree": 0}, "mean_difference": 0.005, "mean_absolute_difference_as_percent_of_the_mean_size": 1.6, "mean_absolute_difference_in_changes_between_members_as_percent_of_their_mean_size": 17.9}, "RPBE against r²SCAN+rVV10": {"on_each_member's_sign": {"agree": 2, "disagree": 0}, "on_each_pair's_order": {"agree": 1, "disagree": 0}, "mean_difference": 0.87, "mean_absolute_difference_as_percent_of_the_mean_size": 54.7, "mean_absolute_difference_in_changes_between_members_as_percent_of_their_mean_size": 28.6}}}]}